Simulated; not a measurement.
{"formula": "Hf4ZnC2Sb", "space_group": "P-6m2", "property": "plasma frequency and Fermi velocity", "method": {"name": "r²SCAN", "program": "The DFT code and BoltzTraP2 26.3.1", "known_error": "In our tests on 28 metals, its plasma frequencies missed the measured ones by 13% in the median and were mostly too high, most of all in the magnets Fe and FeSn, at 1.7 and 2.6 times the measured."}, "notes": ["BoltzTraP2 interpolated the bands from 132 irreducible k-points. The sums over the Fermi surface are at 300 K, without spin–orbit coupling. The plasma frequency is Drude's, unscreened. All electrons are taken to have one mean free path λ, which isn't calculated. Correlations that make electrons heavier are left out."], "structure": {"cell": {"a": 3.328, "c": 13.992}, "sites": [["Hf", "2g", 0, 0, 0.3356], ["Hf", "2h", "1/3", "2/3", 0.1597], ["Zn", "1a", 0, 0, 0], ["C", "2i", "2/3", "1/3", 0.2482], ["Sb", "1d", "1/3", "2/3", 0.5]], "relaxed_in": "r²SCAN", "starting_structure": "a calculated one from the Open Quantum Materials Database"}, "values": {"plasma_frequency_eV": 4.07, "rms_fermi_velocity_1e5_m_per_s": 4.72, "resistivity_times_mean_free_path_1e-16_ohm_m2": 16.0, "lowest_plasma_frequency_eV": 2.13, "highest_plasma_frequency_eV": 4.75, "resistivity_times_mean_free_path_along_best_axis_1e-16_ohm_m2": 12.4, "resistivity_times_mean_free_path_along_worst_axis_1e-16_ohm_m2": 37.9}, "ground_state": {"method": "r²SCAN", "program": "dft", "energy_above_hull_meV_per_atom": 81, "magnetic_order": "none"}, "notes_on_the_results": {"notes": ["The plasma frequency is 4.75 eV in the ab plane and 2.13 along c, with a root mean square of 4.07. On their own k-mesh, these sums have 0.48 states per eV and atom at the Fermi level.", "The resistivity times λ is 12.4 × 10⁻¹⁶ Ω m² in the ab plane and 37.9 along c, with a harmonic mean of 16.0."]}, "run_times": {"this_property": ["r²SCAN single point with band energies, 2 runs (8 atoms, 432 k-points): 19 s (bands at 72 k-points) and 21 s (bands at 132 k-points) on 4 vCPUs (AMD EPYC).", "r²SCAN single point with band energies (8 atoms, 432 k-points, bands at 320 k-points): 20 s on 16 vCPUs (AMD EPYC).", "BoltzTraP2, band interpolation and Boltzmann transport, 2 runs (8 atoms, 5 bands): 4 s (72 irreducible k-points) and 4 s (132 irreducible k-points) on 4 vCPUs (AMD EPYC).", "Together these used 8.5 vCPU-minutes."]}}